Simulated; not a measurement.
{"formula": "Eu3Fe5O12", "space_group": "Ia-3d", "property": "relaxed structure and ground state", "method": {"name": "PBE+D3", "program": "dft", "in_general": "The crystal is relaxed with density functional theory in a plane-wave PAW code, using PBE+D3, with spin. That is PBE, a GGA functional, with the D3(BJ) correction for dispersion forces. DFT starts from a learned potential's guess (PET-MAD or PET-OMat) where that lies near the starting structure, and from the starting structure too where the guess goes far. A few collinear magnetic orders are tried wherever a moment survives, and the relaxation keeps the starting symmetry unless such an order lowers it. All this is at 0 K, for perfectly ordered crystals, without zero-point energy, spin–orbit coupling or a Hubbard U.", "caveats": ["The ground state's runs didn't search the filling of the open d or f shell, so a state of lower energy, perhaps with a gap, may have been missed."]}, "caution": "Some of these results are doubtful; see the notes after them.", "values": {"volume_Å3_per_atom": 12.07, "density_g_per_cm3": 6.38, "formation_energy_eV_per_atom": -2.0, "band_gap_eV": 0.0, "magnetic_order": "ferrimagnetic", "net_spin_moment_μB_per_formula_unit": 13.03, "largest_atomic_spin_moment_μB": 6.12}, "structure": {"cell": {"a": 12.453}, "sites": [["Eu", "24c", 0.125, 0, 0.25], ["Fe", "16a", 0, 0, 0], ["Fe", "24d", 0.375, 0, 0.25], ["O", "96h", 0.0298, 0.0527, 0.6471]], "relaxed_in": "PBE+D3", "starting_structure": "a measured one from the Crystallography Open Database", "before_relaxation": {"space_group": "Ia-3d", "cell": {"a": 12.497}, "sites": [["Eu", "24c", 0.125, 0, 0.25], ["Fe", "16a", 0, 0, 0], ["Fe", "24d", 0.375, 0, 0.25], ["O", "96h", 0.0278, 0.0555, 0.6485]]}}, "measured": ["Measured at an unlisted temperature: a = 12.497 Å (Izvestiya Akademii Nauk SSSR, Neorganicheskie Materialy 9, 809, 1973; COD 1525933). The relaxed volume is 1.1% smaller. In the measured cell, the relaxed fractional coordinates put every atom within 0.05 Å of its measured place."], "notes_on_the_results": {"notes": ["Relaxed Eu₃Fe₅O₁₂: space group Ia-3d, 80 atoms in the primitive cell, 12.07 Å³ per atom, 6.38 g/cm³", "Neighbours: Eu has 8 O (4 at 2.41 and 4 at 2.50 Å). Fe1 has 6 O at 1.98 Å [FeO₆ octahedron, angles 86 to 94°]. Fe2 has 4 O at 1.86 Å [FeO₄ tetrahedron, angles 101 to 114°]. O has 2 Fe at 1.86 and 1.98 Å (130° apart) and 2 Eu at 2.41 and 2.50 Å. The shortest Eu–Fe distance is 3.11 Å, Fe–Fe 3.48 Å and Eu–Eu 3.81 Å.", "Formation energy: −2.000 eV per atom, from bcc Eu (space group Im-3m, antiferromagnetic in PBE+D3), ferromagnetic bcc Fe (space group Im-3m) and O₂ molecules.", "A moment of about 6 μB marks Eu as trivalent, or nearly so. The real trivalent ion has no moment in its ground state, since its orbital moment, which is left out here, cancels its spin. PBE+D3 also puts its one empty majority-spin 4f level at or just above the Fermi level, which closes any real gap or makes it far too narrow.", "Magnetism: ferrimagnetic, with a net moment of 13.03 μB per formula unit (μ₀M = 0.629 T). Fe spins are opposed in all of the Fe1–Fe2 pairs at 3.48 Å and in none of the Fe2–Fe2 pairs at 3.81 Å. The moments within atomic spheres, whose radii are about 0.4 of each atom's shortest bond and so grow with it, are Eu 6.12, Fe1 3.16, Fe2 −3.23, O −0.12 μB.", "This is the lowest state found from 94 collinear starts. On the structure relaxed from parallel spins, rougher runs with fewer k-points give the states these energies in meV per Eu or Fe atom, by the share of pairs that are opposed: this order (all of Fe1–Fe2 at 3.47 Å, none of Eu–Eu at 3.80 Å and none at 5.81 Å), −144; all of Fe1–Fe2 at 3.47 Å, 2/3 of Eu–Eu at 3.80 Å and 1/3 at 5.81 Å, −128; all of Fe1–Fe2 at 3.47 Å, 2/3 of Eu–Eu at 3.80 Å and 2/3 at 5.81 Å, −128; Eu opposed to Fe, −70; parallel, 0. With each relaxed and with the full k-points, this state lies 165 meV per Eu or Fe atom below parallel spins. The list leaves out further states, from −128 up.", "Band gap (PBE+D3): none, so it is a metal. Its Fermi level lies about 0.3 eV below a gap of about 0.4 eV, with 12 holes between them for every 80 atoms. The density of states at the Fermi level, averaged over about 0.1 eV, is 0.86 per eV per atom. Its spin polarisation is 94%, in favour of the majority spin. It is on the verge of being a half-metal, and isn't counted as one: the minority spin has a gap of 0.58 eV, with the Fermi level within 0.05 eV of its lower edge. But PBE puts europium's filled 4f states too high, which often closes a gap, and makes what is said of the two spins unreliable. The electrons here nearly fill whole bands, so the real crystal may well be a semiconductor."], "on_the_method": {"caveats": ["A moment of about 6 μB marks Eu as trivalent, or nearly so. The real trivalent ion has no moment in its ground state, since its orbital moment, which is left out here, cancels its spin. PBE+D3 also puts its one empty majority-spin 4f level at or just above the Fermi level, which closes any real gap or makes it far too narrow.", "The density of states at the Fermi level, averaged over about 0.1 eV, is 0.86 per eV per atom. Its spin polarisation is 94%, in favour of the majority spin. It is on the verge of being a half-metal, and isn't counted as one: the minority spin has a gap of 0.58 eV, with the Fermi level within 0.05 eV of its lower edge. But PBE puts europium's filled 4f states too high, which often closes a gap, and makes what is said of the two spins unreliable."]}}, "run_times": {"this_calculation": ["The learned potential PET-OMat, first guess at the structure, which DFT may not use (80 atoms): 8 s on 4 vCPUs (AMD EPYC).", "PBE+D3 single point, 105 runs (spin-polarised): from 18 s to 15 min (both of those: 80 atoms, 3×3×3 k-mesh, light settings) on 16 vCPUs, summing to 3.0 h.", "PBE+D3 relaxation, 8 runs (80 atoms, spin-polarised): from 66 s (4×4×4 k-mesh, 6 steps) to 9.3 min (4×4×4 k-mesh, 8 steps) on 16 vCPUs, summing to 37 min.", "PBE+D3 single point, with its SCF unconverged (80 atoms, 3×3×3 k-mesh, spin-polarised, light settings): 15 min on 16 vCPUs (AMD EPYC).", "PBE+D3 single point (80 atoms, 3×3×3 k-mesh, spin-polarised, light settings): 80 min on 32 vCPUs (AMD EPYC).", "PBE+D3 single point (80 atoms, 3×3×3 k-mesh, spin-polarised, light settings): 1.9 min on 16 vCPUs (AMD EPYC).", "PBE+D3 single point with band energies, 3 runs (80 atoms, 5×5×5 k-mesh, spin-polarised): from 2.2 min (bands at 19 k-points) to 3.0 min (bands at 2 k-points) on 16 vCPUs, summing to 7.9 min.", "s-dftd3, D3 dispersion energies at several volumes (80 atoms): 1 s on 4 vCPUs (AMD EPYC).", "Together these used 108 vCPU-hours."]}}